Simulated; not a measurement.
{"material": "amorphous SiO₂/largely crystalline HfO₂ with an oxide layer of 50% Lu and 50% Ti", "family": "dipole layers between amorphous silica and largely crystalline hafnia", "design": {"dopant": "Lu", "codopant": "Ti", "share": 50}, "added_cations_1e14_per_cm2": {"Lu": 3.63, "Ti": 3.63}, "method": "Learned potentials made this structure. NEP89 quenched the two films, and PET-MAD relaxed them, and then, with every mass set to 25 u, melted the middle of the stack at 5000 K, held it at 3200 K for 4.5 ps, cooled it to 1400 K in 9 ps and then to 100 K, and relaxed it. r²SCAN at 500 eV (PAW, Γ point, dipole correction) then relaxed it for up to 12 steps, towards 0.12 eV/Å. Atoms tagged 0 stayed where the potentials put them, and those tagged 2 moved as one body. The undoped stacks' and crystalline oxides' values were calculated beforehand in the DFT code, with the same PAW files. A threshold shift is the vacuum step of a blank, which is the same stack with a layer of HfO₂, less this stack's.", "check_against_measurements": "This method missed its check: for six elements, differences between mean shifts were 0.32 V off, where 0.25 was allowed and predicting no change gives 0.44. That supports a large change's direction, and not its size. The other quantities are unchecked. No measured shift was compared for Lu. Measured with Ti alone, in other stacks: about +0.25 V for 1 nm of its oxide (Maeng et al., Applied Physics Letters 96, 082905, 2010).", "limits": "There is no silicon channel, gate metal or fixed charge, and the layer was put at the interface by hand. The potentials have no explicit long-range electrostatics. PET-MAD's energies favour large dipoles more than r²SCAN's do, so it probably exaggerates differences between layers. The slab's free faces can set its gap. The melt's height is fixed by an assumed volume for each oxide, which the added thickness mostly repeats.", "note": "This is one small glass. Its step scatters from glass to glass by 0.6 to 1.2 V, depending on the layer, so only the mean of many is a prediction. A state's shares are as the DFT code divides it among the atoms, and another division would give other shares.", "zero_of_the_shifts": "The blank only adds HfO₂ to HfO₂, which should shift nothing, yet its vacuum step lies 0.26 ± 0.05 V from that of the stack with no layer, for an unknown cause. So the zero of these shifts is unsure by about that much, and those from the blank were mostly more negative than the measured ones. This layer's mean shift is negative from the blank and positive from the stack with no layer, so the calculation doesn't show which way it moves a threshold.", "threshold_shift_of_all_cells_V": {"mean": -0.128, "standard_error": 0.069, "cells": 127, "mean_from_the_stack_with_no_layer": 0.135}, "r2SCAN": {"vacuum_step_hafnia_less_silica_eV": -0.497, "slab_gap_eV": 3.149, "highest_filled_state_shares": {"Si": 0.0, "O": 0.95, "Hf": 0.04, "Ti": 0.0, "Lu": 0.0}, "lowest_empty_state_shares": {"Si": 0.0, "O": 0.23, "Hf": 0.05, "Ti": 0.72, "Lu": 0.0}, "threshold_shift_V": -1.104, "largest_force_left_eV_per_angstrom": 0.099, "dopants": {"Lu": {"effective_coordination_number": 4.82, "oxygen_bond_angstrom": 2.22, "share_of_its_oxygens_on_Si": 0.42, "share_of_its_oxygens_on_Hf": 0.58}, "Ti": {"effective_coordination_number": 4.15, "oxygen_bond_angstrom": 1.847, "share_of_its_oxygens_on_Si": 0.06, "share_of_its_oxygens_on_Hf": 0.94}}, "Si_O_Si_bridges": 42, "oxygens_on_one_Si": 12, "O_O_bonds": 0}, "structure_from_the_learned_potentials": {"cell_angstrom": [10.5, 10.5, 29.0], "elements": "Si Si Si Si O Si O O O O O O O O Si O Si O O O O Si Si O Si O Si Si O Si O Si O O Si O O Si Si O Si O O O Si O Si O O O O O O O O Si O O O Si O O O O O O Si O O O Si O O O O Hf Hf Hf O O Hf O Hf O Hf O O Hf O O Hf Hf O O Hf Hf O O Hf Hf O O O O Hf O O Hf O Hf O O Hf O O O O O O O Hf O O O O Hf Hf O O O O O Hf Hf O O O O O O O O Hf Hf O Ti Ti O O O Lu Lu O Lu O O O O O O O Ti O Ti O Lu", "tags": "1011010101001010100110011001000000101001000111001101111100101101010111101222222221111221111221211111112211122121212122121112112122111222121222221111111111111111111111", "positions_angstrom": [[4.804, 0.374, 13.763], [0.029, 0.477, 6.254], [5.545, 1.22, 10.913], [1.895, 0.437, 9.814], [0.359, 4.674, 5.615], [0.626, 1.758, 12.151], [9.82, 3.483, 7.637], [9.661, 1.63, 11.547], [0.684, 6.24, 7.824], [7.078, 1.361, 11.342], [0.181, 1.954, 5.602], [3.672, 9.9, 7.906], [0.085, 7.285, 10.146], [10.15, 7.222, 5.626], [4.522, 3.952, 9.562], [7.643, 7.976, 5.704], [10.364, 6.015, 9.228], [6.54, 6.491, 7.502], [8.519, 3.264, 5.334], [5.407, 0.061, 9.775], [0.068, 5.035, 15.169], [5.299, 6.483, 8.514], [2.772, 0.63, 7.304], [3.584, 4.768, 13.138], [8.441, 1.488, 10.504], [7.267, 3.893, 7.556], [9.726, 9.904, 8.775], [3.067, 5.454, 11.792], [4.418, 3.445, 8.005], [9.18, 8.419, 6.13], [9.658, 9.838, 5.454], [4.358, 3.107, 6.435], [4.987, 6.878, 5.423], [2.139, 1.494, 8.533], [0.197, 4.684, 11.787], [1.559, 10.446, 6.462], [3.304, 0.849, 14.324], [0.732, 6.16, 6.194], [6.57, 6.749, 5.913], [5.013, 7.968, 9.232], [3.713, 6.039, 6.086], [9.44, 8.628, 7.749], [3.912, 6.239, 7.69], [5.012, 2.652, 10.388], [4.34, 9.439, 9.31], [9.741, 8.874, 18.774], [8.556, 4.02, 8.511], [9.779, 0.637, 7.698], [5.104, 9.37, 14.299], [0.887, 3.326, 12.543], [2.232, 6.563, 5.693], [1.755, 1.426, 11.048], [5.518, 5.262, 9.557], [8.26, 6.98, 14.133], [8.355, 2.874, 9.662], [6.324, 6.7, 16.41], [7.074, 5.351, 5.263], [8.817, 5.601, 8.834], [1.415, 5.756, 12.112], [9.993, 3.36, 6.025], [0.228, 4.653, 10.16], [2.982, 9.732, 10.254], [3.708, 4.437, 5.738], [0.624, 9.92, 9.625], [3.584, 1.677, 6.346], [9.356, 4.979, 12.545], [7.146, 3.866, 5.931], [3.252, 4.571, 10.419], [3.468, 7.024, 11.825], [8.597, 0.014, 9.776], [1.951, 10.321, 14.114], [5.812, 2.971, 5.701], [0.662, 0.18, 20.144], [0.68, 6.682, 23.684], [7.683, 6.682, 23.677], [4.183, 0.063, 22.206], [5.932, 2.728, 23.307], [7.682, 0.065, 22.208], [5.932, 4.198, 21.914], [9.435, 6.726, 21.721], [9.432, 2.727, 23.314], [10.094, 0.979, 17.579], [3.049, 1.261, 16.52], [7.363, 8.122, 19.672], [0.588, 9.404, 17.445], [5.934, 6.726, 21.721], [9.433, 4.198, 21.923], [0.991, 6.203, 16.668], [10.354, 8.553, 13.042], [0.765, 5.662, 20.105], [8.664, 5.07, 14.489], [7.683, 5.313, 22.204], [7.678, 3.875, 23.734], [8.935, 3.178, 18.955], [0.683, 5.315, 22.21], [9.075, 7.228, 19.633], [4.159, 0.414, 20.103], [7.574, 5.531, 19.927], [7.537, 4.478, 18.058], [2.402, 1.269, 19.682], [7.396, 3.579, 14.078], [1.053, 2.31, 15.495], [2.429, 1.478, 21.724], [2.431, 9.451, 21.923], [9.497, 1.23, 19.575], [7.124, 1.148, 16.928], [1.618, 10.141, 15.67], [0.68, 0.065, 22.21], [5.934, 1.475, 21.724], [5.783, 6.979, 19.681], [2.429, 6.729, 21.726], [7.716, 0.517, 19.961], [4.182, 5.314, 22.205], [8.62, 3.353, 16.279], [4.184, 6.68, 23.68], [7.676, 5.784, 16.33], [9.432, 9.45, 21.918], [4.183, 3.873, 23.732], [0.811, 2.725, 19.807], [5.933, 9.447, 21.917], [4.318, 4.139, 17.715], [3.452, 2.424, 18.377], [8.246, 9.744, 14.975], [0.682, 1.432, 23.685], [2.758, 5.496, 17.859], [6.488, 10.028, 15.93], [2.432, 2.727, 23.31], [10.447, 7.943, 16.028], [7.681, 9.124, 23.734], [0.679, 9.125, 23.735], [1.563, 7.726, 18.055], [5.998, 3.342, 18.841], [2.668, 6.699, 19.526], [2.431, 7.977, 23.311], [4.183, 9.122, 23.734], [0.683, 3.875, 23.737], [9.499, 5.792, 18.228], [7.683, 1.432, 23.683], [4.216, 5.428, 20.048], [4.182, 1.431, 23.679], [2.432, 4.2, 21.921], [9.432, 1.478, 21.727], [5.933, 7.976, 23.307], [9.431, 7.976, 23.307], [4.72, 0.696, 12.193], [9.319, 8.364, 14.479], [10.28, 2.594, 16.658], [0.714, 4.027, 17.478], [2.113, 0.199, 17.998], [0.848, 0.713, 13.334], [2.124, 4.148, 14.576], [5.871, 1.207, 19.021], [4.128, 8.005, 19.486], [3.843, 7.333, 14.031], [5.766, 5.94, 17.848], [5.304, 6.516, 15.226], [2.486, 9.024, 13.352], [2.349, 6.281, 15.238], [6.532, 8.243, 16.837], [3.443, 3.294, 16.034], [5.943, 1.219, 14.541], [6.921, 2.61, 15.517], [5.971, 3.769, 16.451], [0.039, 4.225, 19.153], [4.707, 0.341, 16.91], [1.316, 8.059, 11.652]]}, "structure_after_r2SCAN": {"cell_angstrom": [10.5, 10.5, 29.0], "elements": "Si Si Si Si O Si O O O O O O O O Si O Si O O O O Si Si O Si O Si Si O Si O Si O O Si O O Si Si O Si O O O Si O Si O O O O O O O O Si O O O Si O O O O O O Si O O O Si O O O O Hf Hf Hf O O Hf O Hf O Hf O O Hf O O Hf Hf O O Hf Hf O O Hf Hf O O O O Hf O O Hf O Hf O O Hf O O O O O O O Hf O O O O Hf Hf O O O O O Hf Hf O O O O O O O O Hf Hf O Ti Ti O O O Lu Lu O Lu O O O O O O O Ti O Ti O Lu", "tags": "1011010101001010100110011001000000101001000111001101111100101101010111101222222221111221111221211111112211122121212122121112112122111222121222221111111111111111111111", "positions_angstrom": [[4.858, 0.497, 13.734], [0.029, 0.477, 6.254], [5.575, 1.238, 10.882], [1.905, 0.444, 9.814], [0.359, 4.674, 5.615], [0.654, 1.816, 12.145], [9.82, 3.483, 7.637], [9.688, 1.671, 11.545], [0.684, 6.24, 7.824], [7.102, 1.364, 11.335], [0.181, 1.954, 5.602], [3.672, 9.9, 7.906], [0.078, 7.316, 10.127], [10.15, 7.222, 5.626], [4.54, 3.964, 9.551], [7.643, 7.976, 5.704], [10.361, 6.033, 9.226], [6.54, 6.491, 7.502], [8.519, 3.264, 5.334], [5.424, 0.076, 9.746], [0.154, 5.195, 15.121], [5.299, 6.483, 8.514], [2.772, 0.63, 7.304], [3.671, 4.83, 13.07], [8.468, 1.501, 10.512], [7.267, 3.893, 7.556], [9.726, 9.904, 8.775], [3.129, 5.516, 11.746], [4.418, 3.445, 8.005], [9.18, 8.419, 6.13], [9.658, 9.838, 5.454], [4.358, 3.107, 6.435], [4.987, 6.878, 5.423], [2.139, 1.494, 8.533], [0.253, 4.739, 11.759], [1.559, 10.446, 6.462], [3.364, 0.999, 14.275], [0.732, 6.16, 6.194], [6.57, 6.749, 5.913], [5.02, 7.975, 9.219], [3.713, 6.039, 6.086], [9.44, 8.628, 7.749], [3.912, 6.239, 7.69], [5.048, 2.669, 10.361], [4.353, 9.448, 9.308], [9.77, 9.056, 18.671], [8.556, 4.02, 8.511], [9.779, 0.637, 7.698], [5.155, 9.5, 14.285], [0.94, 3.385, 12.502], [2.232, 6.563, 5.693], [1.769, 1.425, 11.047], [5.548, 5.263, 9.544], [8.349, 7.109, 14.068], [8.364, 2.878, 9.66], [6.381, 6.864, 16.344], [7.074, 5.351, 5.263], [8.817, 5.601, 8.834], [1.476, 5.808, 12.075], [9.993, 3.36, 6.025], [0.267, 4.681, 10.135], [3.001, 9.748, 10.252], [3.708, 4.437, 5.738], [0.64, 9.929, 9.602], [3.584, 1.677, 6.346], [9.424, 5.056, 12.518], [7.146, 3.866, 5.931], [3.272, 4.61, 10.381], [3.514, 7.093, 11.747], [8.621, 0.023, 9.786], [2.029, 10.448, 14.085], [5.812, 2.971, 5.701], [0.7, 0.383, 20.072], [0.721, 6.916, 23.618], [7.724, 6.915, 23.61], [4.224, 0.297, 22.14], [5.973, 2.961, 23.24], [7.724, 0.298, 22.142], [5.974, 4.432, 21.848], [9.476, 6.96, 21.655], [9.473, 2.961, 23.247], [10.176, 1.185, 17.523], [3.121, 1.439, 16.483], [7.418, 8.318, 19.622], [0.65, 9.587, 17.392], [5.975, 6.959, 21.655], [9.474, 4.432, 21.856], [1.077, 6.4, 16.588], [10.407, 8.68, 12.973], [0.808, 5.882, 20.03], [8.739, 5.202, 14.458], [7.724, 5.546, 22.137], [7.72, 4.109, 23.668], [8.992, 3.378, 18.889], [0.724, 5.548, 22.143], [9.127, 7.422, 19.558], [4.201, 0.629, 20.042], [7.622, 5.739, 19.847], [7.603, 4.666, 17.992], [2.446, 1.474, 19.618], [7.473, 3.713, 14.012], [1.153, 2.467, 15.451], [2.47, 1.712, 21.658], [2.472, 9.685, 21.856], [9.55, 1.45, 19.517], [7.225, 1.321, 16.86], [1.729, 10.275, 15.643], [0.722, 0.299, 22.143], [5.975, 1.709, 21.657], [5.841, 7.177, 19.608], [2.47, 6.963, 21.659], [7.771, 0.737, 19.908], [4.224, 5.547, 22.139], [8.7, 3.542, 16.198], [4.225, 6.914, 23.613], [7.733, 5.949, 16.264], [9.473, 9.683, 21.851], [4.224, 4.106, 23.666], [0.859, 2.934, 19.747], [5.974, 9.681, 21.851], [4.376, 4.332, 17.643], [3.49, 2.629, 18.32], [8.293, 9.893, 14.895], [0.723, 1.666, 23.618], [2.823, 5.708, 17.783], [6.57, 10.198, 15.886], [2.473, 2.96, 23.243], [10.518, 8.127, 15.958], [7.722, 9.357, 23.668], [0.72, 9.358, 23.668], [1.618, 7.921, 18.001], [6.051, 3.549, 18.781], [2.727, 6.907, 19.459], [2.472, 8.211, 23.244], [4.224, 9.356, 23.667], [0.724, 4.109, 23.67], [9.553, 5.978, 18.15], [7.724, 1.666, 23.617], [4.264, 5.638, 19.982], [4.223, 1.664, 23.612], [2.474, 4.433, 21.854], [9.473, 1.712, 21.661], [5.974, 8.209, 23.24], [9.472, 8.21, 23.241], [4.739, 0.732, 12.154], [9.378, 8.51, 14.422], [10.365, 2.781, 16.597], [0.786, 4.21, 17.417], [2.179, 0.382, 17.955], [0.874, 0.818, 13.363], [2.196, 4.298, 14.524], [5.923, 1.421, 18.999], [4.189, 8.201, 19.402], [3.929, 7.493, 13.952], [5.809, 6.116, 17.769], [5.38, 6.668, 15.144], [2.546, 9.168, 13.282], [2.431, 6.452, 15.14], [6.592, 8.405, 16.775], [3.526, 3.475, 15.972], [6.01, 1.356, 14.471], [6.984, 2.766, 15.455], [6.042, 3.928, 16.386], [0.096, 4.432, 19.088], [4.781, 0.529, 16.85], [1.352, 8.101, 11.62]]}, "run_times": ["melt and quench of 2 cells with the learned potential PET-MAD, 64 runs (166 atoms): 2,174 to 5,168 s each on 4 vCPUs (AMD EPYC, Intel Xeon).", "r²SCAN relaxation, 128 runs (166 atoms): 127 to 1,199 s each on 16 vCPUs (AMD EPYC, Intel Xeon).", "HSE06 single point, 3 runs (166 atoms): 508 to 997 s each on 16 vCPUs (AMD EPYC, Intel Xeon)."]}